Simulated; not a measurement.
{"formula": "Y4SiBr6", "space_group": "Pbam", "property": "band gap", "method": {"name": "HSE06, without phonons or spin–orbit coupling", "program": "dft", "known_error": "In our tests HSE06 closed several narrow gaps, of up to 0.3 eV, and an optical one of 0.75 eV. A zero can also be false where the real crystal has a lower symmetry."}, "notes": ["The calculation keeps the crystal's symmetry, so it could miss a gap that needs orbitals or charges to order, or atoms to pair."], "values": {"band_gap_eV": 0.0}, "structure": {"cell": {"a": 13.069, "b": 13.861, "c": 4.028}, "sites": [["Y", "4g", 0.1198, 0.1596, 0], ["Y", "4h", 0.1188, 0.9207, 0.5], ["Si", "2a", 0, 0, 0], ["Br", "4g", 0.2564, 0.8364, 0], ["Br", "4h", 0.0019, 0.2592, 0.5], ["Br", "4h", 0.2414, 0.5883, 0.5]], "relaxed_in": "r²SCAN+rVV10", "starting_structure": "a guess, made by putting other elements into another crystal's structure, and relaxing or resizing it with learned potentials"}, "ground_state": {"method": "r²SCAN+rVV10", "program": "dft", "energy_above_hull_meV_per_atom": 0, "band_gap_eV": 0.0, "magnetic_order": "none"}, "run_times": {"this_property": ["HSE06 single point with band energies (22 atoms, 12 k-points, bands at 5 k-points): 34 s on 32 vCPUs (AMD EPYC)."]}}